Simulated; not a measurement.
{"formula": "C10H9BrRu", "space_group": "P2_1/m", "property": "Bader charges", "method": {"name": "r²SCAN+rVV10, with Bader's analysis of the density", "program": "our DFT code", "known_error": "In our tests on over 100 crystals, our DFT code's and VASP's mean charges of an element differed by 0.01 e in the median, and by about 0.3 e at most, in perchlorates, where our DFT code's match a calculation with all the electrons."}, "notes": ["Sites are numbered by element in the order of the structure's list, and are given only where an element's atoms differ by 0.05 e or more.", "A Bader charge is not an oxidation state: in a salt it's usually smaller, and in an alloy it also counts how the atoms share the space.", "Our own script averages the atoms' charges, and gives any maximum of the density on a bond between two like atoms of a non-metal or metalloid to those atoms.", "The remaining notes are on the crystal's structure and ground state.", "In a crystal of molecules, the gap in r²SCAN+rVV10 was typically 35 to 45% narrower than by G₀W₀ in our tests."], "structure": {"cell": {"a": 6.997, "b": 8.861, "c": 7.26, "beta": 108.83}, "sites": [["Ru", "2e", 0.2311, 0.25, 0.4922], ["C", "2e", 0.3544, 0.25, 0.8036], ["C", "2e", 0.471, 0.25, 0.3623], ["C", "4f", 0.0307, 0.1693, 0.6491], ["C", "4f", 0.1485, 0.1694, 0.1912], ["C", "4f", 0.2321, 0.1183, 0.7456], ["C", "4f", 0.348, 0.1195, 0.297], ["H", "2e", 0.6296, 0.25, 0.4462], ["H", "4f", 0.021, 0.0972, 0.1223], ["H", "4f", 0.0977, 0.596, 0.412], ["H", "4f", 0.283, 0.003, 0.7746], ["H", "4f", 0.3977, 0.0037, 0.3219], ["Br", "2e", 0.6323, 0.25, 0.9511]], "relaxed_in": "r²SCAN+rVV10", "starting_structure": "a measured one from the Crystallography Open Database"}, "values": {"mean_charges_e": {"Ru": 0.65, "C": -0.14, "H": 0.09, "Br": -0.08}, "charges_of_unlike_sites_e": {"C1": -0.17, "C2": -0.14, "C3": -0.13, "C4": -0.14, "C5": -0.11, "C6": -0.14}, "mean_basin_volumes_Å3": {"Ru": 17.9, "C": 10.5, "H": 6.1, "Br": 35.0}}, "ground_state": {"method": "r²SCAN+rVV10", "program": "our DFT code", "energy_above_hull_meV_per_atom": 219, "magnetic_order": "none"}, "run_times": {"this_property": ["Our DFT code, r²SCAN+rVV10 single point with Bader charges (42 atoms, 90 k-points): 24 s on 16 vCPUs (AMD EPYC)."]}}